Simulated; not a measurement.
{"formula": "GdAg2", "space_group": "I4/mmm", "property": "relaxed structure and ground state", "method": {"name": "vdW-DF-cx", "program": "VASP 6.6.1", "in_general": "The crystal is relaxed with density functional theory in VASP, a plane-wave PAW code, using vdW-DF-cx, a nonlocal van der Waals functional, with spin. DFT starts from a learned potential's guess (PET-MAD or PET-OMat) where that lies near the starting structure, and from the starting structure too where the guess goes far. A few collinear magnetic orders are tried wherever a moment survives, and the relaxation keeps the starting symmetry unless such an order lowers it. All this is at 0 K, for perfectly ordered crystals, without zero-point energy, spin–orbit coupling or a Hubbard U. VASP gives the energies, forces and stresses, and our own optimiser moves the atoms and the cell, with the stress corrected for the finite cutoff."}, "structure": {"cell": {"a": 3.706, "c": 9.25}, "sites": [["Gd", "2a", 0, 0, 0], ["Ag", "4e", 0, 0, 0.3274]], "relaxed_in": "vdW-DF-cx", "starting_structure": "a measured one from the Crystallography Open Database", "before_relaxation": {"space_group": "I4/mmm", "cell": {"a": 3.743, "c": 9.352}, "sites": [["Gd", "2a", 0, 0, 0], ["Ag", "4e", 0, 0, 0.327]]}}, "values": {"volume_Å3_per_atom": 21.17, "density_g_per_cm3": 9.75, "formation_energy_eV_per_atom": -0.301, "band_gap_eV": 0.0, "magnetic_order": "antiferromagnetic", "net_spin_moment_μB_per_formula_unit": 0.0, "largest_atomic_spin_moment_μB": 6.99}, "measured": ["Measured at an unlisted temperature: a = 3.743 Å and c = 9.352 Å (Gignoux et al., Journal of Magnetism and Magnetic Materials, 1991; COD 1509804). The relaxed volume is 3.0% smaller. In the measured cell, the relaxed fractional coordinates put every atom within 0.01 Å of its measured place."], "notes_on_the_results": {"notes": ["Relaxed GdAg₂: space group I4/mmm, 3 atoms in the primitive cell, 21.17 Å³ per atom, 9.75 g/cm³", "Neighbours: Gd has 10 Ag (2 at 3.03 and 8 at 3.07 Å) and 4 Gd at 3.71 Å. Ag has 5 Ag (4 at 2.99 and 1 at 3.19 Å) and 5 Gd (1 at 3.03 and 4 at 3.07 Å).", "Formation energy: −0.301 eV per atom, from hcp Gd (space group P6_3/mmc, antiferromagnetic in vdW-DF-cx, unlike the real metal) and fcc Ag (space group Fm-3m).", "Magnetism: antiferromagnetic, with no net moment. Spins are opposed in all of the Gd–Gd pairs at 3.71 Å and in none at 5.24 Å. The spins form alternating (110) layers, 2.6 Å apart. The moments within atomic spheres, whose radii are about 0.4 of each atom's shortest bond and so grow with it, are Gd ±6.99 μB.", "This is the lowest state found from five collinear starts. On the structure relaxed from parallel spins, rougher runs with fewer k-points give the states these energies in meV per Gd, by the share of Gd–Gd pairs that are opposed: this order (all at 3.71 Å and half at 5.32 Å), −6.5; half at 3.71 Å and half at 5.32 Å, −5.7; half at 3.71 Å and 1/4 at 5.32 Å, −4.5; none at 3.71 Å and all at 5.32 Å, −0.8; parallel, 0. With the full k-points, and relaxed only where that promised a gain, this state lies 7.5 meV per Gd below parallel spins. This order promised next to none, so its structure is the one to which the parallel start relaxed.", "Band gap (vdW-DF-cx): none, so it is a metal. The density of states at the Fermi level, averaged over about 0.1 eV, is 0.50 per eV per atom."]}, "run_times": {"this_calculation": ["VASP, vdW-DF-cx single point, 10 runs (spin-polarised): from 33 s (3 atoms, 75 k-points, light settings) to 9.8 min (6 atoms, 800 k-points) on 16 vCPUs, summing to 28 min.", "The learned potential PET-OMat, finite-difference Hessian to precondition DFT's relaxation, 2 runs (3 atoms): 7 to 8 s each on 4 vCPUs (Intel Xeon).", "VASP, vdW-DF-cx relaxation, 2 runs (3 atoms, spin-polarised): 3.1 min (288 k-points, 4 steps) and 7.4 min (1,600 k-points, 3 steps) on 16 vCPUs (AMD EPYC).", "VASP, vdW-DF-cx single point with band energies (6 atoms, 800 k-points, bands at 166 k-points, spin-polarised): 15 min on 16 vCPUs (AMD EPYC).", "Together these used 14 vCPU-hours."]}}